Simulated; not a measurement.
{"material": "YRh₅ on GaAs(001)", "family": "metallic compounds on III–V and II–VI semiconductors", "design": {"semiconductor": "GaAs", "face": "(001)", "contact": "YRh5"}, "name": "YRh₅ on GaAs(001)", "semiconductor": "GaAs", "semiconductor_face": "(001)", "contact": "YRh5", "contact_structure": "relaxed from COD 1523668", "contact_space_group": "P6/mmm", "spin": "none, so any magnetic order is left out", "terminating_element": null, "segregated_element": null, "method": "Periodic cells of alternating semiconductor and contact, each with two interfaces and its own orientation of the contact, which takes the strain. The learned potential PET-MAD chose each cell's endings and arrangement. Our DFT code then relaxed all but the semiconductor's middle in r²SCAN (PAW, 480 eV). A barrier joins r²SCAN's Fermi level to the bulk's HSE06 band edges through the electrostatic potential in that middle, with spin–orbit coupling in the valence edge. It and the interface energy are means of the cell's two interfaces. The interface energy is against the bulk semiconductor and the strained contact, whose strain energy is the learned potential's, at the chemical potentials given, which are in the middle of any range that is left free, and against the pure element for any added atoms. That with no reservoir has each cell at the potentials that favour it least, of those that the two crystals allow. A relaxation has settled once its forces are under 0.12 eV/Å and the next step promises under 0.03 eV, or once they are under 0.35 eV/Å and two steps have gained under 0.03 eV.", "check_against_measurements": {"summary": "This method failed its comparison with measurements on such contacts. Against 47 published barriers of cleanly laid contacts on III–V crystals, nearly all pure metals and two on an antimony-covered face, it was 0.30 eV off (root mean square), and 0.19 eV too low on average. The difference between two contacts on one crystal was 0.22 eV off, which is worse than the 0.17 eV of predicting none, though the difference between two semiconductors under one metal did beat that. These compounds, the ordered alloys and interface energies are unchecked. So these values are this method's, and aren't known to be a real contact's.", "properties": {}}, "notes": ["arsenic's chemical potential is against its layers as r²SCAN relaxed them, which lie much further apart than in grey arsenic", "every interface is clean and at 0 K; the search lets the outer 3 to 4 Å of each crystal mix, which for a reactive metal can take up most or all of the contact, as that may be only 11 Å thick", "the search is short and can miss the lowest arrangement, and the barriers have no image lowering or band bending", "the k-mesh is shifted to leave out the zone's centre, so states at a band's very edge aren't sampled; a negative barrier means that the Fermi level lies in the band, and its size is rough", "VASP supplied the band edges' small steps from the k-mesh to the true extrema, and the spin–orbit shift"], "caution": "Some of these results are doubtful; see the notes after them.", "electron_barrier_eV": 0.55, "hole_barrier_eV": 0.67, "hse06_band_gap_eV": 1.23, "interface_energy_J_per_m2": -0.77, "interface_energy_with_no_reservoir_J_per_m2": -0.1, "values_are": "means over the cells", "cells_without_a_result": 0, "barrier_standard_error_eV": 0.14, "barrier_standard_error_is": "from the 0.14 eV by which such a contact's cells usually scatter", "chemical_potentials_against_the_elements_eV": {"Ga": -0.45, "As": -0.45, "Y": -0.98, "Rh": -0.2}, "cells": [{"contact_face": "(11-20)", "contact_strains_percent": [4.5, -0.1], "area_angstrom2": 80.4, "formula": "As45Ga40Rh52Y15", "electron_barrier_eV": 0.55, "hole_barrier_eV": 0.67, "interface_energy_J_per_m2": -0.77, "rough_electron_barriers_at_the_semiconductors_upper_and_lower_faces_from_the_field_in_its_middle_eV": [0.48, 0.62], "k_mesh": [4, 4, 1], "largest_force_eV_per_angstrom": 0.104, "relaxation_settled": true, "thickest_mixed_layer_angstrom": 4.9, "contact_atoms": 67, "contact_atoms_over_3.6_angstrom_from_the_semiconductors": 25, "structure_from_the_learned_potential": {"lattice_angstrom": [[4.01, 8.019, 0.0], [-8.019, 4.01, 0.0], [5.186, 2.301, 37.643]], "species": ["Y", "Y", "Rh", "As", "Rh", "Rh", "Rh", "Rh", "Rh", "As", "As", "Rh", "Rh", "Rh", "As", "Y", "As", "Ga", "Y", "Rh", "Ga", "Rh", "Rh", "Ga", "Ga", "Y", "Ga", "As", "As", "As", "As", "As", "Ga", "Ga", "Ga", "Ga", "Ga", "As", "As", "As", "As", "As", "Ga", "Ga", "Ga", "Ga", "Ga", "As", "As", "As", "As", "As", "Ga", "Ga", "Ga", "Ga", "Ga", "As", "As", "As", "As", "As", "Ga", "Ga", "Ga", "Ga", "Ga", "As", "As", "As", "As", "As", "Ga", "Ga", "Ga", "Ga", "Ga", "As", "As", "As", "As", "As", "Ga", "Ga", "Ga", "Ga", "Ga", "As", "As", "As", "As", "As", "Y", "Ga", "Ga", "Ga", "Ga", "Y", "Ga", "As", "As", "As", "As", "Rh", "Rh", "Rh", "Rh", "Rh", "Y", "Rh", "Y", "Rh", "Rh", "Rh", "As", "Rh", "Y", "Y", "Rh", "Rh", "Rh", "Rh", "Rh", "Rh", "Rh", "Rh", "Rh", "Rh", "Y", "Y", "Rh", "Rh", "Rh", "Rh", "Rh", "Rh", "Rh", "Rh", "Rh", "Rh", "Y", "Y", "Rh", "Rh", "Rh", "Rh", "Rh", "Rh", "Rh", "Rh", "Rh", "Rh"], "cartesian_positions_angstrom": [[-0.207, 6.388, -14.826], [-1.868, 2.739, -14.718], [-4.748, 3.796, -14.628], [-2.93, 10.466, -14.59], [-2.719, 7.872, -14.135], [-5.115, 6.416, -14.224], [-7.375, 4.876, -14.123], [2.615, 5.16, -14.012], [1.919, 7.951, -13.742], [0.822, 3.45, -13.398], [-3.017, 5.542, -13.315], [-0.263, 9.465, -13.27], [-3.053, 9.782, -12.218], [-0.902, 5.04, -12.231], [1.286, 6.162, -12.2], [-5.368, 3.994, -11.941], [-2.755, 2.671, -11.79], [3.623, 7.829, -11.901], [-4.67, 7.655, -11.624], [-0.266, 2.221, -11.673], [-1.308, 7.784, -11.894], [1.288, 8.375, -11.033], [2.744, 6.054, -10.202], [-6.706, 6.05, -9.818], [-2.8, 9.93, -9.765], [-0.191, 5.947, -9.649], [-1.467, 2.083, -9.515], [-5.922, 8.134, -8.671], [-2.043, 7.917, -8.58], [-5.982, 4.007, -8.615], [1.962, 7.86, -8.608], [-2.043, 4.129, -8.462], [-7.99, 3.975, -7.155], [-3.991, 7.968, -7.097], [-0.069, 8.071, -7.091], [-4.028, 4.029, -7.075], [-0.019, 3.994, -7.053], [-4.011, 2.021, -5.674], [-4.03, 6.008, -5.65], [-4.014, 10.004, -5.7], [0.017, 1.97, -5.695], [0.012, 6.036, -5.671], [2.005, 6.015, -4.253], [-2.005, 2.005, -4.253], [-2.005, 6.015, -4.253], [-2.005, 10.024, -4.253], [-6.015, 6.015, -4.253], [2.005, 8.019, -2.835], [-2.005, 4.01, -2.835], [-2.005, 8.019, -2.835], [-6.015, 4.01, -2.835], [2.005, 4.01, -2.835], [-4.01, 8.019, -1.418], [4.01, 8.019, -1.418], [0.0, 4.01, -1.418], [0.0, 8.019, -1.418], [-4.01, 4.01, -1.418], [-4.01, 10.024, 0.0], [0.0, 2.005, 0.0], [0.0, 6.015, 0.0], [-4.01, 2.005, 0.0], [-4.01, 6.015, 0.0], [-2.005, 6.015, 1.418], [-2.005, 10.024, 1.418], [-6.015, 6.015, 1.418], [2.005, 6.015, 1.418], [-2.005, 2.005, 1.418], [-2.005, 8.019, 2.835], [-6.015, 4.01, 2.835], [2.005, 4.01, 2.835], [2.005, 8.019, 2.835], [-2.005, 4.01, 2.835], [0.0, 4.01, 4.253], [0.0, 8.019, 4.253], [-4.01, 4.01, 4.253], [-4.01, 8.019, 4.253], [0.0, 0.0, 4.253], [-0.042, 6.002, 5.693], [-3.957, 2.006, 5.658], [-4.011, 6.003, 5.714], [-3.999, 10.024, 5.668], [-0.001, 2.025, 5.669], [1.977, 5.94, 7.039], [-1.937, 10.136, 7.021], [-1.975, 2.095, 7.113], [-6.042, 6.03, 7.115], [-2.025, 5.938, 7.185], [1.971, 8.034, 8.422], [-2.104, 8.075, 8.508], [-6.148, 4.029, 8.542], [1.982, 4.027, 8.666], [-1.841, 3.95, 8.72], [-4.018, 10.166, 9.623], [-4.044, 6.965, 9.798], [-0.05, 8.133, 9.798], [-4.126, 4.447, 9.836], [-1.011, 0.908, 10.646], [0.35, 3.629, 11.043], [-2.573, 2.839, 11.18], [-0.992, 6.27, 11.315], [-1.911, 9.617, 11.783], [2.242, 6.82, 11.827], [-5.13, 6.052, 12.021], [0.415, 8.73, 12.103], [-4.475, 3.665, 12.342], [-1.931, 4.665, 12.795], [-1.351, 2.059, 13.223], [-2.0, 7.416, 13.103], [-7.185, 4.212, 13.004], [0.49, 5.798, 13.179], [-4.627, 8.706, 13.414], [-3.916, 5.839, 14.089], [2.325, 7.656, 14.115], [-1.795, 9.945, 14.162], [0.082, 3.703, 14.27], [-1.507, 5.506, 15.406], [-2.917, 3.068, 15.488], [-0.207, 7.872, 15.364], [-5.821, 6.905, 15.548], [-3.863, 10.561, 15.611], [-0.09, 1.319, 15.481], [-3.142, 7.946, 15.587], [-5.698, 4.227, 15.463], [1.657, 5.557, 15.682], [-3.846, 5.647, 16.72], [-1.68, 9.989, 16.789], [0.001, 3.697, 16.734], [2.291, 7.867, 16.797], [-6.7, 4.959, 18.066], [-4.853, 8.647, 18.055], [-4.038, 3.368, 18.272], [-2.043, 7.368, 17.918], [-1.595, 2.126, 18.189], [0.42, 6.119, 17.919], [-1.83, 4.78, 18.2], [0.195, 8.785, 18.143], [0.289, 3.751, 19.293], [2.132, 7.662, 19.316], [-3.918, 5.86, 19.272], [-1.888, 9.66, 19.316], [-2.915, 2.538, 20.863], [-0.798, 6.982, 20.605], [-0.253, 1.443, 20.396], [1.757, 5.44, 20.617], [-5.41, 4.018, 20.496], [-3.478, 8.051, 20.626], [-5.816, 6.713, 20.813], [-3.843, 10.774, 20.518], [-3.623, 5.573, 21.79], [-1.827, 9.796, 21.873], [0.045, 3.701, 21.846], [2.173, 7.828, 21.888]]}, "structure_relaxed_in_r2scan": {"lattice_angstrom": [[4.01, 8.019, 0.0], [-8.019, 4.01, 0.0], [5.157, 2.327, 37.668]], "species": ["Y", "Y", "Rh", "As", "Rh", "Rh", "Rh", "Rh", "Rh", "As", "As", "Rh", "Rh", "Rh", "As", "Y", "As", "Ga", "Y", "Rh", "Ga", "Rh", "Rh", "Ga", "Ga", "Y", "Ga", "As", "As", "As", "As", "As", "Ga", "Ga", "Ga", "Ga", "Ga", "As", "As", "As", "As", "As", "Ga", "Ga", "Ga", "Ga", "Ga", "As", "As", "As", "As", "As", "Ga", "Ga", "Ga", "Ga", "Ga", "As", "As", "As", "As", "As", "Ga", "Ga", "Ga", "Ga", "Ga", "As", "As", "As", "As", "As", "Ga", "Ga", "Ga", "Ga", "Ga", "As", "As", "As", "As", "As", "Ga", "Ga", "Ga", "Ga", "Ga", "As", "As", "As", "As", "As", "Y", "Ga", "Ga", "Ga", "Ga", "Y", "Ga", "As", "As", "As", "As", "Rh", "Rh", "Rh", "Rh", "Rh", "Y", "Rh", "Y", "Rh", "Rh", "Rh", "As", "Rh", "Y", "Y", "Rh", "Rh", "Rh", "Rh", "Rh", "Rh", "Rh", "Rh", "Rh", "Rh", "Y", "Y", "Rh", "Rh", "Rh", "Rh", "Rh", "Rh", "Rh", "Rh", "Rh", "Rh", "Y", "Y", "Rh", "Rh", "Rh", "Rh", "Rh", "Rh", "Rh", "Rh", "Rh", "Rh"], "cartesian_positions_angstrom": [[-0.222, 6.482, -14.781], [-1.773, 2.793, -14.744], [-4.661, 3.911, -14.687], [-2.868, 10.505, -14.579], [-2.686, 7.96, -14.109], [-5.075, 6.467, -14.204], [-7.291, 4.876, -14.028], [2.641, 5.24, -14.006], [1.883, 8.015, -13.736], [0.884, 3.433, -13.402], [-2.961, 5.684, -13.265], [-0.298, 9.581, -13.293], [-3.088, 9.836, -12.202], [-0.942, 4.812, -12.269], [1.229, 6.152, -12.221], [-5.344, 4.009, -11.972], [-2.638, 2.702, -11.877], [3.593, 7.849, -11.878], [-4.702, 7.684, -11.61], [-0.08, 2.199, -11.629], [-1.308, 7.987, -11.801], [1.262, 8.407, -11.056], [2.691, 6.085, -10.206], [-6.67, 6.048, -9.724], [-2.852, 9.963, -9.746], [-0.262, 5.944, -9.712], [-1.463, 2.102, -9.558], [-5.916, 8.17, -8.65], [-2.058, 7.945, -8.568], [-5.966, 3.997, -8.57], [1.948, 7.874, -8.606], [-2.05, 4.138, -8.455], [-8.023, 3.985, -7.144], [-4.0, 7.972, -7.083], [-0.06, 8.059, -7.105], [-4.013, 4.014, -7.054], [-0.012, 4.023, -7.065], [-4.008, 2.006, -5.663], [-4.028, 6.005, -5.642], [-4.015, 10.01, -5.681], [0.016, 1.989, -5.695], [0.006, 6.044, -5.658], [2.005, 6.015, -4.253], [-2.005, 2.005, -4.253], [-2.005, 6.015, -4.253], [-2.005, 10.024, -4.253], [-6.015, 6.015, -4.253], [2.005, 8.019, -2.835], [-2.005, 4.01, -2.835], [-2.005, 8.019, -2.835], [-6.015, 4.01, -2.835], [2.005, 4.01, -2.835], [-4.01, 8.019, -1.418], [4.01, 8.019, -1.418], [0.0, 4.01, -1.418], [0.0, 8.019, -1.418], [-4.01, 4.01, -1.418], [-4.01, 10.024, 0.0], [0.0, 2.005, 0.0], [0.0, 6.015, 0.0], [-4.01, 2.005, 0.0], [-4.01, 6.015, 0.0], [-2.005, 6.015, 1.418], [-2.005, 10.024, 1.418], [-6.015, 6.015, 1.418], [2.005, 6.015, 1.418], [-2.005, 2.005, 1.418], [-2.005, 8.019, 2.835], [-6.015, 4.01, 2.835], [2.005, 4.01, 2.835], [2.005, 8.019, 2.835], [-2.005, 4.01, 2.835], [0.0, 4.01, 4.253], [0.0, 8.019, 4.253], [-4.01, 4.01, 4.253], [-4.01, 8.019, 4.253], [0.0, 0.0, 4.253], [-0.039, 6.006, 5.689], [-3.958, 2.003, 5.656], [-4.01, 6.002, 5.708], [-4.0, 10.026, 5.646], [-0.004, 2.024, 5.654], [1.995, 5.966, 7.036], [-1.958, 10.123, 7.002], [-1.976, 2.084, 7.114], [-6.05, 6.036, 7.098], [-2.016, 5.957, 7.185], [2.007, 8.032, 8.433], [-2.1, 8.09, 8.499], [-6.166, 4.02, 8.502], [1.964, 4.036, 8.614], [-1.834, 3.952, 8.714], [-3.977, 10.196, 9.706], [-4.063, 6.952, 9.738], [-0.027, 8.176, 9.779], [-4.147, 4.452, 9.804], [-0.884, 1.025, 10.628], [0.427, 3.768, 11.079], [-2.519, 2.97, 11.188], [-0.953, 6.368, 11.375], [-1.84, 9.756, 11.81], [2.293, 6.959, 11.848], [-5.087, 6.182, 12.018], [0.462, 8.821, 12.083], [-4.424, 3.808, 12.345], [-1.882, 4.769, 12.91], [-1.302, 2.13, 13.154], [-1.977, 7.556, 13.13], [-7.119, 4.362, 13.068], [0.566, 5.87, 13.208], [-4.605, 8.806, 13.502], [-3.908, 5.982, 14.105], [2.36, 7.75, 14.131], [-1.746, 10.081, 14.179], [0.073, 3.788, 14.305], [-1.506, 5.659, 15.535], [-2.872, 3.145, 15.582], [-0.199, 7.972, 15.36], [-5.791, 7.03, 15.644], [-3.818, 10.729, 15.64], [-0.1, 1.452, 15.475], [-3.106, 8.077, 15.638], [-5.601, 4.33, 15.517], [1.69, 5.662, 15.702], [-3.838, 5.799, 16.797], [-1.645, 10.065, 16.795], [-0.018, 3.824, 16.754], [2.269, 8.017, 16.806], [-6.73, 4.899, 18.076], [-4.768, 8.842, 18.11], [-4.034, 3.514, 18.272], [-2.023, 7.515, 17.976], [-1.514, 2.238, 18.24], [0.473, 6.232, 17.966], [-1.787, 4.91, 18.366], [0.218, 8.893, 18.181], [0.426, 3.834, 19.279], [2.154, 7.843, 19.37], [-3.959, 5.974, 19.328], [-1.813, 9.864, 19.354], [-2.894, 2.651, 20.865], [-0.826, 7.009, 20.564], [-0.139, 1.54, 20.432], [1.807, 5.566, 20.646], [-5.443, 4.196, 20.582], [-3.42, 8.183, 20.626], [-5.761, 6.858, 20.994], [-3.829, 10.865, 20.542], [-3.578, 5.684, 21.85], [-1.803, 9.982, 21.93], [0.013, 3.84, 21.8], [2.245, 7.962, 21.944]]}}], "notes_on_the_results": {"notes": ["in cell 1 the two interfaces together are rich in the semiconductor's anions, as the search could choose among a face's endings and add atoms; a real contact with fewer to draw on could have another barrier", "in its cell the two crystals have mixed, so the interface isn't abrupt: the barrier there is that of the mixed layer found, and not of the contact's own crystal and face, and the interface energy includes the heat of that reaction, as far as this thin cell and short search let it go", "the search could add or remove atoms at the chemical potentials given, as if from a reservoir, and the interface energy includes what that gained; had the two crystals been their only source, with pure elements left over, the same cells would give −0.10 J/m², or less if those elements reacted in turn", "the calculated gap is 0.2 to 0.4 eV narrower than the measured one"]}, "run_times": ["structure search with the learned potential PET-MAD (152 atoms): 698 s on 16 vCPUs (AMD EPYC).", "r²SCAN relaxation in our DFT code (152 atoms): 978 s on 16 vCPUs (Intel Xeon).", "r²SCAN single point in our DFT code (152 atoms): 722 s on 60 vCPUs (Intel Xeon)."]}